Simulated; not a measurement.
{"material": "amorphous Hf₅₉Al₂₉Y₁₂ oxide", "family": "amorphous high-κ oxides", "design": {"base": "Hf", "second": "Y", "second_percent": 12, "third": "Al", "third_percent": 29, "fourth": null, "fourth_percent": 0, "nitrogen": 0}, "nominal_atomic_percent": {"Al": 10.38, "Hf": 21.11, "O": 64.22, "Y": 4.29}, "method": "One cell of this glass, which learned potentials quenched from the melt and DFT then relaxed. One cell's values scatter about the glass's. Springs kept the hot anions from pairing. So fast a quench leaves more disorder than a real glass has, and the composition may really crystallise or unmix. VASP then calculated the cells in r²SCAN+rVV10 at one k-point, without spin. A cell counts as relaxed if no force is over 0.15 eV/Å. A learned potential proposes how the ions follow a strain or a field, and directions in which it slides are pinned. That can leave one cell's modulus a fifth too high. The moduli are Voigt's averages, an upper bound. Neighbours are counted within 1.32 times the cation's usual distance to its three nearest anions, and their means are over the cations. The mean bond length averages each kind of bond's median. The formation energy is from the elements' crystals and molecules, whose runs had their own cutoff and k-meshes, with no correction. The electrons' responses are plain r²SCAN's. The spectrum is of independent electrons on a finer mesh, with the empty bands raised by HSE06's shift. Tauc's line is fitted where α is 30,000 to 200,000 per cm, and no gap is given where it ends well below the cells' lowest transitions. The index is at 633 nm, from ε∞ in a finite field, with that spectrum's dispersion.", "check_against_measurements": {"summary": "Against measurements on dense films and bulk glasses of oxides and oxynitrides, this method's mean error, and its root-mean-square error in a change, were: density 1% low and 5% (45 cases); Young's modulus 18% low and 21% (29 cases); index 1% high and 3% (34 cases); dielectric constant κ 3% low and 37% (76 cases); Tauc gap 13% low and 23% (31 cases, and 1 with no value). Over amorphous materials of all sorts, they were 1% high and 2% for 50 bond lengths, and 1% high and 13% for 53 coordination numbers. No formation energy or thermal conductivity was compared.", "properties": {"density": {"bar": "met", "least_change_taken_as_resolved": "12%"}, "Young's modulus": {"bar": "missed, with an error in a change of 21% (23% among films), against a bar of 11% and 64% for predicting no change", "least_change_taken_as_resolved": "26%"}, "refractive index": {"bar": "missed, with an error in a change of 4.1% among films, against a bar of 3.5% and 19% for predicting no change", "least_change_taken_as_resolved": "7%"}, "dielectric constant κ": {"bar": "missed, with an error in a change of 37% (45% among films), against a bar of 15% and 90% for predicting no change", "least_change_taken_as_resolved": "57%"}, "Tauc gap": {"bar": "missed, with an error in a change of 23%, against a bar of 9% and 39% for predicting no change", "least_change_taken_as_resolved": "26%"}, "mean bond length": {"bar": "missed, with an error in a change of 2.7% among films, against a bar of 2% and 22% for predicting no change", "least_change_taken_as_resolved": "4%"}, "mean coordination number": {"bar": "missed, with an error in a change of 13% (15% among films), against a bar of 10% and 69% for predicting no change", "least_change_taken_as_resolved": "17%"}}}, "atoms_in_the_cell": {"Al": 10, "Hf": 21, "O": 63, "Y": 4}, "density_g_per_cm3": 7.316, "youngs_modulus_gpa": 133.04, "mean_coordination": 5.829, "mean_bond_length_angstrom": 2.058, "formation_energy_ev_per_atom": -3.601, "static_dielectric_constant": 15.757, "refractive_index": 1.956, "tauc_gap_ev": 5.793, "bulk_modulus_gpa": 106.768, "shear_modulus_gpa": 51.473, "electronic_dielectric_constant": 3.728, "hse06_gap_between_levels_at_gamma_ev": 5.665, "failures": [], "structure_from_the_learned_potential": {"cubic_cell_side_angstrom": 10.71, "positions_angstrom": {"Al": [[4.013, 10.683, 4.299], [10.507, 2.673, 6.854], [2.114, 8.065, 1.436], [7.759, 2.726, 7.84], [9.339, 5.919, 7.608], [4.717, 7.966, 5.591], [2.038, 0.797, 5.855], [1.21, 9.263, 7.352], [6.571, 5.303, 6.227], [3.053, 5.296, 6.084]], "Hf": [[0.558, 7.263, 4.856], [0.802, 4.603, 8.904], [2.358, 1.488, 8.988], [8.238, 7.451, 4.938], [6.766, 8.009, 7.775], [3.703, 8.455, 9.09], [10.596, 6.102, 1.716], [0.616, 10.615, 3.36], [10.339, 8.454, 9.573], [9.171, 10.468, 6.059], [1.489, 3.075, 1.141], [9.544, 0.393, 0.493], [4.883, 2.779, 6.054], [8.767, 3.566, 0.385], [7.353, 5.845, 2.54], [7.2, 8.565, 10.645], [6.124, 0.79, 9.778], [4.815, 6.322, 0.438], [3.991, 4.431, 8.878], [3.683, 0.001, 0.949], [1.122, 3.431, 4.375]], "O": [[7.785, 8.977, 6.285], [8.744, 5.554, 1.03], [8.247, 3.675, 9.238], [3.414, 3.851, 5.052], [4.611, 0.507, 2.747], [2.021, 0.116, 7.472], [4.651, 8.501, 7.286], [8.397, 7.851, 9.038], [9.463, 6.476, 3.347], [3.733, 6.629, 5.11], [10.24, 2.275, 0.898], [2.339, 10.343, 4.511], [6.603, 7.042, 1.063], [6.269, 1.85, 8.127], [1.942, 9.817, 1.957], [0.148, 4.541, 0.166], [7.89, 0.593, 4.623], [1.739, 8.499, 8.843], [7.582, 6.0, 7.522], [4.902, 1.661, 0.395], [7.424, 5.364, 4.583], [6.244, 10.04, 0.92], [1.177, 1.84, 3.054], [2.424, 3.661, 10.01], [7.88, 1.455, 10.676], [1.471, 5.395, 5.058], [3.895, 1.094, 5.662], [1.683, 8.223, 6.069], [5.747, 2.647, 4.25], [3.043, 6.477, 1.374], [0.656, 2.492, 8.53], [3.729, 2.562, 7.999], [3.157, 3.526, 2.184], [7.559, 3.602, 2.171], [3.576, 6.373, 9.452], [5.323, 5.336, 2.416], [5.21, 4.502, 10.47], [9.752, 6.648, 6.067], [0.86, 4.542, 2.601], [9.038, 9.076, 0.444], [0.154, 10.421, 9.952], [9.867, 8.887, 4.612], [6.776, 9.797, 8.948], [10.195, 9.393, 7.575], [0.618, 7.58, 0.521], [7.039, 3.528, 6.385], [10.015, 3.222, 5.032], [5.048, 9.302, 4.51], [2.216, 1.287, 0.332], [4.888, 4.835, 6.94], [2.33, 5.039, 7.662], [5.677, 7.57, 9.539], [9.586, 0.049, 2.434], [9.024, 1.654, 7.096], [1.35, 7.318, 2.982], [10.541, 6.413, 8.805], [1.462, 2.452, 6.115], [0.208, 0.437, 5.356], [7.258, 7.939, 3.293], [10.086, 4.312, 7.443], [3.632, 8.665, 0.481], [6.242, 7.098, 5.873], [3.988, 10.579, 9.517]], "Y": [[5.238, 3.022, 2.061], [7.939, 2.852, 4.391], [6.757, 10.039, 3.153], [3.168, 5.527, 3.234]]}}, "structure_relaxed_by_dft": {"cubic_cell_side_angstrom": 10.69, "positions_angstrom": {"Al": [[4.016, 10.67, 4.292], [10.493, 2.666, 6.845], [2.106, 8.046, 1.433], [7.75, 2.731, 7.818], [9.316, 5.909, 7.6], [4.691, 7.957, 5.572], [2.047, 0.789, 5.854], [1.208, 9.238, 7.34], [6.55, 5.296, 6.206], [3.047, 5.265, 6.073]], "Hf": [[0.561, 7.242, 4.856], [0.799, 4.594, 8.897], [2.338, 1.471, 8.991], [8.217, 7.429, 4.932], [6.738, 7.995, 7.747], [3.69, 8.44, 9.065], [10.593, 6.088, 1.724], [0.606, 10.576, 3.366], [10.312, 8.435, 9.553], [9.154, 10.451, 6.053], [1.49, 3.058, 1.153], [9.53, 0.408, 0.474], [4.901, 2.751, 6.076], [8.753, 3.575, 0.379], [7.339, 5.853, 2.517], [7.173, 8.565, 10.609], [6.087, 0.801, 9.735], [4.795, 6.317, 0.433], [3.979, 4.41, 8.865], [3.693, 10.673, 0.954], [1.142, 3.415, 4.38]], "O": [[7.768, 8.965, 6.27], [8.734, 5.559, 1.023], [8.216, 3.69, 9.216], [3.404, 3.816, 5.056], [4.604, 0.528, 2.74], [2.021, 0.104, 7.472], [4.63, 8.496, 7.263], [8.368, 7.84, 9.019], [9.444, 6.468, 3.344], [3.727, 6.603, 5.102], [10.217, 2.278, 0.897], [2.343, 10.325, 4.497], [6.586, 7.042, 1.055], [6.243, 1.861, 8.065], [1.955, 9.789, 1.959], [0.149, 4.538, 0.177], [7.898, 0.606, 4.618], [1.726, 8.464, 8.828], [7.563, 6.005, 7.491], [4.875, 1.673, 0.374], [7.396, 5.363, 4.562], [6.185, 10.035, 0.899], [1.163, 1.829, 3.047], [2.418, 3.645, 9.997], [7.858, 1.452, 10.623], [1.467, 5.38, 5.058], [3.901, 1.076, 5.668], [1.695, 8.21, 6.056], [5.749, 2.628, 4.253], [3.011, 6.446, 1.36], [0.646, 2.49, 8.526], [3.717, 2.54, 7.992], [3.155, 3.501, 2.197], [7.55, 3.597, 2.154], [3.559, 6.355, 9.432], [5.312, 5.332, 2.404], [5.207, 4.496, 10.446], [9.734, 6.64, 6.063], [0.869, 4.529, 2.612], [9.011, 9.083, 0.431], [0.174, 10.416, 9.918], [9.861, 8.882, 4.602], [6.742, 9.786, 8.915], [10.173, 9.362, 7.56], [0.608, 7.58, 0.525], [7.05, 3.538, 6.367], [10.006, 3.209, 5.043], [5.05, 9.287, 4.493], [2.218, 1.278, 0.351], [4.882, 4.812, 6.922], [2.325, 5.011, 7.649], [5.654, 7.56, 9.516], [9.56, 0.053, 2.422], [9.013, 1.642, 7.107], [1.345, 7.299, 2.977], [10.515, 6.404, 8.797], [1.47, 2.437, 6.124], [0.221, 0.435, 5.358], [7.262, 7.945, 3.277], [10.064, 4.305, 7.435], [3.632, 8.621, 0.482], [6.214, 7.087, 5.852], [3.977, 10.549, 9.503]], "Y": [[5.234, 2.997, 2.069], [7.94, 2.865, 4.365], [6.771, 10.043, 3.144], [3.171, 5.503, 3.225]]}}, "run_times": ["melt and quench on the learned potential PET-MAD-S 1.6 (with VASP's single points, to correct its pressure), 6 runs (98 to 103 atoms): 4,266 to 5,385 s each on 4 vCPUs (Intel Xeon).", "r²SCAN+rVV10 relaxation in VASP, 6 runs (98 to 103 atoms): 304 to 621 s each on 16 vCPUs (AMD EPYC, Intel Xeon).", "r²SCAN response to a field in VASP, 4 runs (98 to 103 atoms): 903 to 1,719 s each on 16 vCPUs (AMD EPYC, Intel Xeon).", "r²SCAN+rVV10 force constants in VASP, 4 runs (98 to 103 atoms): 616 to 1,649 s each on 16 vCPUs (AMD EPYC, Intel Xeon).", "r²SCAN+rVV10 elastic constants in VASP, 6 runs (98 to 103 atoms): 710 to 1,176 s each on 16 vCPUs (AMD EPYC, Intel Xeon).", "HSE06 levels in VASP, 4 runs (98 to 103 atoms): 168 to 284 s each on 16 vCPUs (AMD EPYC, Intel Xeon).", "r²SCAN optical spectrum in VASP, 4 runs (98 to 103 atoms): 676 to 1,128 s each on 16 vCPUs (AMD EPYC, Intel Xeon)."]}